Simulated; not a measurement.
{"formula": "NbIrCuAl", "space_group": "F-43m", "property": "elastic stiffness", "method": {"name": "r²SCAN, from the stresses under strains of about 1% with the atoms relaxed, at 0 K", "program": "dft", "known_error": "In our tests of r²SCAN on semiconductors and insulators without moments, the bulk modulus was typically 6% from the measured one (167 crystals), and the shear modulus 4%, mostly too high (57). The strained cells have tetrahedra with Blöchl's correction."}, "notes": ["The constants are the independent ones, in Voigt's notation.", "The first three moduli are a polycrystal's, as Hill's means of Reuss's and Voigt's bounds, and they give the sound speeds and the Debye temperature. The hydrostatic bulk modulus is a single crystal's, in the limit of zero pressure. The minimum conductivity is Cahill's estimate of what vibrations alone would carry in the same solid fully disordered, at high temperature, and isn't the crystal's.", "An elastically stable crystal can still have unstable vibrations.", "The values leave out spin–orbit coupling.", "The remaining notes are on the crystal's structure and ground state.", "In an intermetallic compound, boride, carbide or silicide of a transition metal, the gap in r²SCAN can be too wide as well as too narrow."], "caution": "Some of these results are doubtful; see the notes after them.", "structure": {"cell": {"a": 6.161}, "sites": [["Nb", "4a", 0, 0, 0], ["Ir", "4c", 0.25, 0.25, 0.25], ["Cu", "4d", 0.75, 0.75, 0.75], ["Al", "4b", 0.5, 0.5, 0.5]], "relaxed_in": "r²SCAN", "starting_structure": "a calculated one from the Open Quantum Materials Database"}, "values": {"bulk_modulus_GPa": 213, "shear_modulus_GPa": 38.8, "young_modulus_GPa": 110, "poisson_ratio": 0.41, "elastically_stable": true, "elastic_constants_GPa": {"C11": 225, "C12": 207, "C44": 90.7}, "density_g_per_cm3": 10.7, "hydrostatic_bulk_modulus_GPa": 213, "bulk_modulus_bounds_GPa": [213, 213], "shear_modulus_bounds_GPa": [19.7, 58.0], "universal_anisotropy_index": 9.8, "bulk_over_shear_modulus": 5.49, "young_moduli_along_x_y_z_GPa": [26.8, 26.8, 26.8], "linear_compressibilities_along_x_y_z_per_TPa": [1.56, 1.56, 1.56], "longitudinal_sound_speed_km_per_s": 4.99, "transverse_sound_speed_km_per_s": 1.91, "mean_sound_speed_km_per_s": 2.16, "debye_temperature_K": 264, "minimum_lattice_thermal_conductivity_W_per_m_K": 0.82}, "ground_state": {"method": "r²SCAN", "program": "dft", "energy_above_hull_meV_per_atom": 38, "magnetic_order": "none"}, "notes_on_the_results": {"notes": ["The crystal is so anisotropic that its polycrystal's shear modulus, and what follows from that, is only a rough guide."]}, "run_times": {"this_property": ["r²SCAN relaxation in a fixed cell for the elastic constants, 2 runs (4 atoms, 17×17×17 k-mesh, 5 steps): 17 to 24 s each on 16 vCPUs."]}}